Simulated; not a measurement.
{"formula": "ZrCoAl4", "space_group": "Pmma", "property": "relaxed structure and formation energy", "method": {"name": "r²SCAN", "program": "dft", "known_error": "On alloys and other crystals with few anions or none in our tests, it missed measured formation enthalpies by 0.05 eV per atom and volumes by 1.5% on average. Its competing phases and elements may have used any of our builds. Put on one zero, their energies agreed within 0.13 meV per atom in nine of ten, but about one magnetic run in fifty ended in another state."}, "notes": ["A learned potential took the relaxation's first steps, and DFT finished it. No distortion of lower symmetry was looked for, except any that an order of spins or orbitals brings, so the crystal may be unstable against one.", "The hull is built from a list of measured and predicted phases of these elements, in the same method. Most of those were relaxed by a learned potential and then loosely by DFT, which in a few left the potential's cell as it was.", "In our tests the cohesive energies of 22 transition metals missed by 0.4 eV per atom on average, and a compound carries its elements' errors in proportion.", "The states at the Fermi level are averaged over about 0.1 eV.", "A label such as Al1 counts that element's sites, in the structure's order.", "The formation energy is relative to ω-Zr (lower in r²SCAN than its usual form), ferromagnetic fcc Co (lower in r²SCAN than its usual form) and fcc Al.", "Our list of phases has no other structure of this formula, so none was compared.", "r²SCAN puts the magnetic metals Cr, Fe and Co too low in energy beside many of their compounds, so one that has been made can seem unstable, most of all where that element is among its competing phases. In our tests, the formation energies of CoSb, Co₂P, Zr₂Co, HfCo₂, FeGe, FeSi and Cr₃Si lay about 0.1 to 0.2 eV per atom above measured ones, but those of Pt's alloys with Cr or Fe (CrPt₃, FePt, FePt₃ and Fe₃Pt) lay about as far below."], "caution": "Some of these results are doubtful; see the notes after them.", "values": {"formation_energy_eV_per_atom": -0.419, "energy_above_hull_meV_per_atom": 110, "cohesive_energy_eV_per_atom": 4.55, "band_gap_eV": 0.0, "states_at_fermi_level_per_eV_per_atom": 0.63, "unenhanced_sommerfeld_coefficient_mJ_per_K2_per_mol_of_atoms": 1.48, "density_g_per_cm3": 4.55, "volume_Å3_per_atom": 15.7, "magnetic_order": "none", "kind_of_order_is_decided_in_this_method": false, "list_of_orders": [{"order": "parallel spins (0.2 μB on Zr and 0.3 μB on Co)", "energy_meV_per_magnetic_atom": 0}, {"order": "no moments", "energy_meV_per_magnetic_atom": 4.0}], "dimensions_of_bonding": 3, "is_polar": false, "nearest_neighbours_Å": {"Co–Al": 2.26, "Zr–Co": 2.8}, "neighbours": {"Zr": "1 Co at 2.80 Å and 12 Al (2 at 2.89, 2 at 3.08 and 8 at 3.09 Å)", "Co": "8 Al (2 at 2.26, 2 at 2.48 and 4 at 2.49 Å) and 1 Zr at 2.80 Å", "Al1": "2 Co at 2.26 Å (180° apart), 8 Al (4 at 2.70 and 4 at 2.88 Å) and 2 Zr at 3.08 Å [cuboctahedron]", "Al2": "2 Co at 2.48 Å, 8 Al (4 at 2.70, 2 at 2.72 and 2 at 2.98 Å) and 2 Zr at 2.89 Å [distorted cuboctahedron]", "Al3": "2 Co at 2.49 Å, 6 Al at 2.59 to 2.98 Å and 4 Zr at 3.09 Å"}, "shortest_distances_of_other_pairs_Å": {"Zr–Zr": 3.86, "Co–Co": 3.86}, "lowest_mixture_of_other_formulas": [{"formula": "ZrCoAl5", "space_group": "P4/mmm", "share_of_atoms": 0.583, "formation_energy_eV_per_atom": -0.494, "structure_is_by_analogy": true}, {"formula": "ZrAl2", "space_group": "P6_3/mmc", "share_of_atoms": 0.25, "formation_energy_eV_per_atom": -0.607, "structure_is_from": "the Materials Project"}, {"formula": "CoAl", "space_group": "Pm-3m", "share_of_atoms": 0.167, "formation_energy_eV_per_atom": -0.537, "structure_is_from": "the Materials Project"}], "energy_above_that_mixture_meV_per_atom": 110}, "structure": {"cell": {"a": 7.49, "b": 3.857, "c": 6.519}, "sites": [["Zr", "2e", 0.25, 0, 0.3755], ["Co", "2e", 0.25, 0, 0.8052], ["Al", "2a", 0, 0, 0], ["Al", "2f", 0.25, 0.5, 0.0448], ["Al", "4j", 0.0689, 0.5, 0.6823]], "relaxed_in": "r²SCAN", "before_relaxation": {"source": "a calculated one from the Alexandria database", "space_group": "Pmma", "cell": {"a": 7.56, "b": 3.871, "c": 6.555}, "sites": [["Zr", "2e", 0.25, 0, 0.3765], ["Co", "2e", 0.25, 0, 0.8045], ["Al", "2a", 0, 0, 0], ["Al", "2f", 0.25, 0.5, 0.047], ["Al", "4j", 0.0683, 0.5, 0.6816]]}}, "notes_on_the_results": {"notes": ["The magnetic order is undecided, since the lowest states are too close to rank with confidence. One of them has a net moment of 0.6 μB per formula unit, and the values are for another.", "This is the lowest state found from 27 collinear starts. The list's distances and energies, per Zr or Co atom, are from rougher runs with fewer k-points, on the structure relaxed from parallel spins. With the two compared states relaxed and with the full k-points, this state lies 0.4 meV per Zr or Co atom below parallel spins."]}, "run_times": {"relaxation_and_ground_state": ["The learned potential PET-OMat, first guess at the structure, which DFT may not use (12 atoms): 10 s on 4 vCPUs (AMD EPYC).", "r²SCAN single point, 15 runs (12 atoms): from 12 s (168 k-points, light settings) to 32 s (168 k-points, spin-polarised, light settings) on 4 vCPUs, summing to 4.5 min.", "r²SCAN single point, 42 runs: from 4 s (12 atoms, 480 k-points) to 25 s (24 atoms, 96 k-points, spin-polarised, light settings) on 16 vCPUs, summing to 6.7 min.", "r²SCAN relaxation, 2 runs (12 atoms, 224 k-points): 11 s (6 steps) and 12 s (spin-polarised, 5 steps) on 16 vCPUs (AMD EPYC).", "r²SCAN single point, 4 runs (12 atoms, 168 k-points, spin-polarised, light settings): 81 s to 2.4 min each on 4 vCPUs, summing to 7.5 min.", "r²SCAN single point with band energies (12 atoms, 240 k-points, bands at 204 k-points): 8 s on 16 vCPUs (AMD EPYC).", "Together these used 2.7 vCPU-hours."]}}